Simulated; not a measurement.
{"formula": "Mg5Pd10Si16", "space_group": "F-43m", "property": "Raman spectrum", "method": {"name": "harmonic modes at Γ, from force constants by perturbation theory in r²SCAN", "program": "The DFT code, with our own scripts for the modes and their symmetries", "known_error": "In our tests on 8 metals, half of 23 measured Raman lines were met within 2.1%, but three were 13 to 15% off."}, "notes": ["Only a few kinds of bond are examined in naming a mode's motion, so it may also stretch others.", "The lines' areas aren't calculated.", "The k-points can move a metal's low modes far: in our tests a denser mesh raised one by half in one metal, and made a large imaginary one real in another."], "caution": "Some of these results are doubtful; see the notes after them.", "values": {"lines_allowed_by_symmetry": 27, "strongest_line_cm-1": null, "strongest_line_percent_of_area": null, "strongest_line_efficiency_1e-9_per_cm_per_sr": null, "total_efficiency_1e-9_per_cm_per_sr": null, "lines": [{"frequency_cm-1": 84, "symmetry": "T2", "kinetic_energy_and_motion": "Pd 80%, Mg 16%"}, {"frequency_cm-1": 105, "symmetry": "E", "kinetic_energy_and_motion": "Pd 86%"}, {"frequency_cm-1": 126, "symmetry": "A1", "kinetic_energy_and_motion": "Pd 94%"}, {"frequency_cm-1": 129, "symmetry": "T2", "kinetic_energy_and_motion": "Pd 93%"}, {"frequency_cm-1": 150, "symmetry": "T2", "kinetic_energy_and_motion": "Pd 71%, Si 28%"}, {"frequency_cm-1": 151, "symmetry": "E", "kinetic_energy_and_motion": "Pd 71%, Si 29%"}, {"frequency_cm-1": 160, "symmetry": "T2", "kinetic_energy_and_motion": "Mg 89%"}, {"frequency_cm-1": 166, "symmetry": "T2", "kinetic_energy_and_motion": "Pd 84%"}, {"frequency_cm-1": 179, "symmetry": "T2", "kinetic_energy_and_motion": "Mg 78%"}, {"frequency_cm-1": 183, "symmetry": "A1", "kinetic_energy_and_motion": "Pd 99%"}, {"frequency_cm-1": 195, "symmetry": "A1", "kinetic_energy_and_motion": "Mg 94%"}, {"frequency_cm-1": 196, "symmetry": "T2", "kinetic_energy_and_motion": "Si 80%, Pd 20%"}, {"frequency_cm-1": 199, "symmetry": "E", "kinetic_energy_and_motion": "Mg 89%"}, {"frequency_cm-1": 204, "symmetry": "T2", "kinetic_energy_and_motion": "Mg 67%, Pd 23%"}, {"frequency_cm-1": 243, "symmetry": "T2", "kinetic_energy_and_motion": "Si 60%, Pd 23%, Mg 17%"}, {"frequency_cm-1": 265, "symmetry": "E", "kinetic_energy_and_motion": "Si 64%, Pd 27%; stretches Pd–Si"}, {"frequency_cm-1": 298, "symmetry": "T2", "kinetic_energy_and_motion": "Si 89%; stretches Pd–Si"}, {"frequency_cm-1": 313, "symmetry": "E", "kinetic_energy_and_motion": "Si 91%; stretches Pd–Si"}, {"frequency_cm-1": 321, "symmetry": "T2", "kinetic_energy_and_motion": "Si 95%; stretches Pd–Si"}, {"frequency_cm-1": 354, "symmetry": "T2", "kinetic_energy_and_motion": "Si 92%; stretches Pd–Si"}, {"frequency_cm-1": 373, "symmetry": "A1", "kinetic_energy_and_motion": "Si 100%; stretches Si–Si"}, {"frequency_cm-1": 384, "symmetry": "A1", "kinetic_energy_and_motion": "Si 100%; stretches Pd–Si and Si–Si"}, {"frequency_cm-1": 396, "symmetry": "E", "kinetic_energy_and_motion": "Si 95%; stretches Pd–Si"}, {"frequency_cm-1": 397, "symmetry": "T2", "kinetic_energy_and_motion": "Si 96%; stretches Si–Si and Pd–Si"}, {"frequency_cm-1": 466, "symmetry": "E", "kinetic_energy_and_motion": "Si 99%; stretches Si–Si"}, {"frequency_cm-1": 476, "symmetry": "T2", "kinetic_energy_and_motion": "Si 100%; stretches Si–Si"}, {"frequency_cm-1": 489, "symmetry": "A1", "kinetic_energy_and_motion": "Si 100%; stretches Si–Si"}], "optical_modes_by_where_symmetry_allows_them": {"Raman": "6A1 + 7E", "Raman and infrared": "14T2", "neither Raman nor infrared": "A2 + 9T1"}}, "structure": {"cell": {"a": 12.579}, "sites": [["Mg", "4a", 0, 0, 0], ["Mg", "16e", 0.3464, 0.3464, 0.3464], ["Pd", "16e", 0.1271, 0.1271, 0.1271], ["Pd", "24f", 0.2637, 0, 0], ["Si", "16e", 0.5717, 0.5717, 0.5717], ["Si", "48h", 0.1838, 0.1838, 0.955]], "relaxed_in": "r²SCAN", "starting_structure": "a measured one from the Crystallography Open Database"}, "ground_state": {"method": "r²SCAN", "program": "dft", "energy_above_hull_meV_per_atom": 3, "magnetic_order": "none"}, "notes_on_the_results": {"notes": ["In r²SCAN the crystal has no gap, so any laser would be in resonance.", "A separate calculation of its harmonic spectrum, by frozen waves, found no imaginary mode at its own wavevectors."]}, "run_times": {"this_property": ["r²SCAN DFPT Γ-point phonons with their ground state (31 atoms, 6×6×6 k-mesh): 2.1 h on 16 vCPUs (AMD EPYC)."]}}